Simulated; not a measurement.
{"formula": "Pb3O4", "space_group": "Pbam", "property": "point defect", "of": {"defect": "O vacancy", "site": ["O", "4g", 0.1494, 0.1907, 0]}, "method": {"name": "r²SCAN supercell at one k-point, searched from several starting structures in PBEsol, corrected for its size, and set against HSE06's band edges", "program": "VASP 6.6.1, with our DFT code for the band edges and the permittivity, and pydefect 0.10.1 for the correction", "known_error": "Seven anion vacancies' levels were 0.6 eV from measured ones on average; formation energies were 0.5 eV off for Schottky and Frenkel pairs, nearly all in halides, and a like calculation of neutral oxygen vacancies was 0.8 eV off."}, "notes": ["The band edges are HSE06's, by our DFT code, 1.9 eV apart. Aligned by the mean electrostatic potential, HSE06's valence-band top lies 0.33 eV below r²SCAN's, and its conduction-band bottom 0.20 eV above r²SCAN's, whose gap is 1.34 eV with the supercell's settings. These values leave out spin–orbit coupling, which narrows the ground state's gap by 0.05 eV. Unless it is said below, a deep level stays put while those edges move, so its depth changes by that edge's shift.", "The remaining notes are on the crystal's structure and ground state.", "The gap in r²SCAN is typically 20 to 30% too narrow, by our tests."], "caution": "Some of these results are doubtful; see the notes after them.", "values": {"stable_charges": null, "transition_levels": null, "formation_energy_with_fermi_level_at_valence_band_top_eV": null, "formation_energy_with_fermi_level_in_mid_gap_eV": null}, "structure": {"cell": {"a": 6.951, "b": 9.947, "c": 3.449}, "sites": [["Pb", "2a", 0, 0, 0], ["Pb", "4h", 0.0069, 0.3099, 0.5], ["O", "4g", 0.1494, 0.1907, 0], ["O", "4h", 0.1561, 0.9078, 0.5]], "relaxed_in": "r²SCAN", "starting_structure": "a calculated one from the Materials Project"}, "ground_state": {"method": "r²SCAN", "program": "our DFT code", "energy_above_hull_meV_per_atom": 35, "magnetic_order": "none"}, "notes_on_the_results": {"notes": ["Charges from +2 to −2 were calculated, in a supercell of 56 atoms whose images lie 9.8 Å apart. There, at one mean-value k-point, away from Γ, VASP relaxed 15 defect structures with PBEsol, and then, with r²SCAN, the best at each charge that the defect held. A relaxation stops, often at its first step in the second functional, once it is predicted to gain under 4 meV more in the first or 8 meV in the second, and that gain is counted. One that runs out of steps may have up to 50 meV left. The size correction (after Kumagai and Oba) uses a static permittivity of 17 to 33 by axis. Of two sites it is on the one that is lowest at a charge of 0, by 0.18 eV in PBEsol. Its other charges were started only there, and on another site its levels may differ.", "The defect's levels aren't settled, since at a charge of −2 the whole cell rearranged. Started from the same rearrangement, the perfect supercell falls by 0.34 eV in PBEsol, so at the search's rough settings the crystal itself isn't stable.", "The study goes on without counting those runs of the defect, so none of the numbers below is settled. That leaves no calculated state at a charge of −2, though one there may be stable. It may lie far lower, so any formation energy below may be far too high, and any charge beyond those that were calculated is a guess. As the Fermi level rises through the gap, the defect's charge goes from +2 to 0. (+2/0) lies 0.63 eV above the valence-band top and 1.24 eV below the conduction-band bottom. It takes more than one electron at once (negative U), and there the charge +1 lies 0.11 eV higher.", "At a charge of 0, its 3 nearest Pb (at first 2.16 to 2.32 Å away) move by up to 0.3 Å outwards and 0.3 Å inwards. At a charge of +2, its 3 nearest Pb (at first 2.16 to 2.32 Å away) move about 0.3 Å outwards.", "Formation energy, not settled: 1.54 eV with the Fermi level in mid-gap (0.28 eV at the valence-band top and 1.54 eV at the conduction-band bottom), with a chemical potential, counted from the element at 0 K, of −0.49 eV for O, in equilibrium with solid PbO from the Materials Project. By these energies the crystal can't form from O₂ at 1000 K and 1 bar (−1.10 eV for O), so, of the growths that its competing phases allow, the one that needs the least of that gas is taken, whether or not it is the best. These energies put the crystal 9 meV per atom above its competing phases of other formulas, which is within the functional's error, so it is taken as level with them, which narrows the chemical potentials' range or fixes them.", "At a charge of +2 the defect can capture an electron from the conduction-band bottom, which frees 1.13 eV. Its luminescence isn't settled, since its levels aren't, so these numbers are only for information. The atoms then move, by 4.7 amu^½ Å in mass-weighted distance, and give 0.87 eV to phonons, so the emission peaks at 0.26 eV. Of that relaxation, 0.22 eV is the correction for the cell's size, mostly for the ions' polarisation beyond it. The motion and its forces are only those within the cell. By the forces that set off that motion, the phonons' mean energy is 38 meV, and so the Huang–Rhys factor is 23. That makes the band 0.43 eV wide at half its height in the cold, and 0.54 eV at 300 K. The two states' parabolas cross 0.02 eV up, which is the classical barrier to capture without light. Any error in HSE06's gap passes into these energies. This capture is at the level (+2/+1), 0.74 eV above the valence-band top and 1.13 eV below the conduction-band bottom. That isn't among the levels above, since the state at a charge of +1 misses being stable by 0.11 eV where it comes nearest. In that state, with one unpaired electron and 90% of the atoms' spin on one Pb and four O, its 3 nearest Pb (at first 2.16 to 2.32 Å away) move by up to 0.3 Å outwards.", "At a charge of −2 at least one starting structure didn't settle, or rearranged the whole cell, and is left out.", "These further numbers aren't settled. A state at a charge of −2 isn't counted, since the whole cell rearranged. If it is counted, then by r²SCAN's own states, at +2, +1, 0 and −2, (0/−2) lies 0.73 eV below the conduction-band bottom. A rearranged cell's energy may include the 0.34 eV that the perfect supercell gains too.", "The remaining notes are on the crystal's structure and ground state.", "The crystal lies 35 meV per atom above another structure of this formula, a measured one (COD 9012124) in space group P4_2/mbc."]}, "run_times": {"this_property": ["Our DFT code, r²SCAN single point (14 atoms, 40 k-points): 8 s on 4 vCPUs (AMD EPYC).", "Our DFT code, HSE06 single point with band energies (14 atoms, 72 k-points, bands at 1 k-point): 69 s on 16 vCPUs (AMD EPYC).", "Our DFT code, r²SCAN single point with band energies (14 atoms, 72 k-points, bands at 4 k-points): 8 s on 4 vCPUs (AMD EPYC).", "Our DFT code, r²SCAN DFPT Γ-point phonons, permittivity and Born charges with their ground state (14 atoms, 60 k-points, further k-points of its own for the field's response): 47 s on 16 vCPUs (AMD EPYC).", "pydefect, finite-size charge corrections, 16 runs: 2 to 5 s each on 4 vCPUs (AMD EPYC), summing to 41 s.", "Its runs, timed or not, include those on the perfect crystal, and any on an element, but not those behind its hull of competing phases."]}}